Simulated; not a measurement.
{"formula": "NaAlSe2", "space_group": "I4/mcm", "property": "relaxed structure and formation energy", "method": {"name": "r²SCAN", "program": "dft", "known_error": "On compounds other than oxides and halides in our tests, it missed measured formation enthalpies by 0.06 eV per atom and volumes by 1.6% on average. Its competing phases and elements may have used one too. Put on one zero, their energies agreed within 0.13 meV per atom in nine of ten, but about one magnetic run in fifty ended in another state."}, "notes": ["A learned potential took the relaxation's first steps, and DFT finished it. No distortion of lower symmetry was looked for, except any that an order of spins or orbitals brings, so the crystal may be unstable against one.", "The hull is built from a list of measured and predicted phases of these elements, in the same method. Most of those were relaxed by a learned potential and then loosely by DFT, which in a few left the potential's cell as it was.", "The formation energy is relative to bcc Na, fcc Al and trigonal Se.", "A real form can lie above another if it is made at high pressure or temperature. DFT can also misrank two forms, as r²SCAN puts rutile above anatase, and hcp Co above bcc.", "The gap in r²SCAN is typically 20 to 30% too narrow, by our tests."], "structure": {"cell": {"a": 7.64, "c": 6.339}, "sites": [["Na", "4a", 0, 0, 0.25], ["Al", "4b", 0, 0.5, 0.25], ["Se", "8h", 0.1681, 0.6681, 0]], "relaxed_in": "r²SCAN", "before_relaxation": {"source": "a calculated one from the Materials Project", "space_group": "I4/mcm", "cell": {"a": 7.623, "c": 6.34}, "sites": [["Na", "4a", 0, 0, 0.25], ["Al", "4b", 0, 0.5, 0.25], ["Se", "8h", 0.1683, 0.6683, 0]]}}, "values": {"formation_energy_eV_per_atom": -1.206, "energy_above_hull_meV_per_atom": 24, "cohesive_energy_eV_per_atom": 3.64, "band_gap_eV": 2.99, "gap_is_direct": false, "least_direct_gap_eV": 3.28, "density_g_per_cm3": 3.73, "volume_Å3_per_atom": 23.13, "magnetic_order": "none", "dimensions_of_bonding": 3, "is_polar": false, "nearest_neighbours_Å": {"Al–Se": 2.41, "Na–Na": 3.17}, "neighbours": {"Na": "2 Na at 3.17 Å and 8 Se at 3.25 Å [NaSe₈ square antiprism]", "Al": "4 Se at 2.41 Å [AlSe₄ tetrahedron, angles 98 to 116°]", "Se": "2 Al at 2.41 Å (82° apart) and 4 Na at 3.25 Å"}, "shortest_distances_of_other_pairs_Å": {"Al–Al": 3.17, "Na–Al": 3.82}, "lowest_mixture_of_other_formulas": [{"formula": "Na3AlSe3", "space_group": "P2_1/c", "share_of_atoms": 0.583, "formation_energy_eV_per_atom": -1.285, "structure_is_from": "the Materials Project"}, {"formula": "Al2Se3", "space_group": "Cc", "share_of_atoms": 0.417, "formation_energy_eV_per_atom": -1.006, "structure_is_from": "the Materials Project"}], "energy_above_that_mixture_meV_per_atom": -37}, "measured": ["Measured on NaAlSe2 (C2/c): volume 24.88 Å³/atom (diffraction)."], "notes_on_the_results": {"notes": ["Through its 8 Se, Na shares faces with 2 Na, edges with 4 Na and 4 Al, and corners with 8 Na and 8 Al. Through its 4 Se, Al shares edges with 4 Na and 2 Al, and corners with 8 Na.", "The crystal lies 24 meV per atom above another structure of this formula, one from our own calculations in space group I-42d. That structure has a formation energy of −1.230 eV per atom and 26.3 Å³ per atom, and is listed with 8 atoms in its primitive cell. On its own mesh of k-points, that structure's gap is 3.4 eV in r²SCAN.", "The relaxed crystal is itself among the listed phases, one from the Materials Project, and the Materials Project or the COD lists a sample in its space group.", "No moments survive from a start with parallel spins.", "The band gap is indirect, from the zone-boundary point k = (1, 0, 0) to Γ. The least direct gap lies at Γ. Here k is in the reciprocal axes of the conventional cell."]}, "run_times": {"relaxation_and_ground_state": ["r²SCAN single point, 2 runs (8 atoms): 7 s (6×6×6 k-mesh) and 8 s (45 k-points, spin-polarised) on 4 vCPUs.", "r²SCAN relaxation (8 atoms, 45 k-points, 4 steps): 8 s on 4 vCPUs (Intel Xeon Platinum 8259CL).", "r²SCAN single point with band energies, 3 runs (8 atoms, 45 k-points): from 3 s (bands at 11 k-points) to 11 s (bands at 60 k-points) on 4 vCPUs, summing to 17 s.", "Together these used 2.7 vCPU-minutes."]}}